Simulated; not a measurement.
{"formula": "NbTeBr3", "space_group": "P2/c", "property": "effective masses", "method": {"name": "r²SCAN+rVV10 without spin–orbit coupling or phonons, as the bare bands' conductivity masses, averaged over each edge's carriers at 300 K", "program": "The DFT code and BoltzTraP2 26.3.1"}, "notes": ["A carrier's mass is the harmonic mean over directions.", "The distance to the next band is the least at one k-point, among the states within 0.1 eV of the edge.", "Coordinates of k are in the reciprocal axes of the conventional cell."], "caution": "Some of these results are doubtful; see the notes after them.", "structure": {"cell": {"a": 6.655, "b": 7.164, "c": 12.602, "beta": 97.61}, "sites": [["Nb", "4g", 0.0687, 0.1476, 0.1475], ["Te", "4g", 0.1878, 0.434, 0.3044], ["Br", "4g", 0.1518, 0.1799, 0.5456], ["Br", "4g", 0.2539, 0.047, 0.8037], ["Br", "4g", 0.3613, 0.2847, 0.0615]], "relaxed_in": "r²SCAN+rVV10", "starting_structure": "a calculated one from the Materials Project"}, "values": {"electron_mass_mₑ": 1.7, "electron_masses_by_direction_mₑ": {"normal to the ab plane": 0.77, "along b": 4.0, "along a": 4.1}, "electron_density_of_states_mass_mₑ": 2.0, "effective_density_of_conduction_states_at_300_K_per_cm3": 6.9e+19, "conduction_bottom_at": "zone-boundary point k = (0.5, 0.5, 0)", "distance_to_the_next_conduction_band_eV": 0.26, "hole_mass_mₑ": 2.2, "hole_masses_by_direction_mₑ": {"at 7° from a": 1.2, "at 7° from the normal to the ab plane": 1.9, "along b": 48}, "hole_density_of_states_mass_mₑ": 3.5, "effective_density_of_valence_states_at_300_K_per_cm3": 1.6e+20, "valence_top_at": "zone-boundary point k = (0, 0.5, 0)", "distance_to_the_next_valence_band_eV": 0.03}, "ground_state": {"method": "r²SCAN+rVV10", "program": "dft", "energy_above_hull_meV_per_atom": 0, "magnetic_order": "none"}, "notes_on_the_results": {"notes": ["HSE06 puts the valence top near k = (0, 0.33, 0), so the holes' masses may differ from these.", "The gap of these bands, 0.86 eV, is well under HSE06's with spin–orbit coupling, 1.54, so their edges may be other states than the real ones, or have other shapes.", "The remaining notes are on the crystal's structure and ground state.", "At its size, the gap in r²SCAN+rVV10 is typically 20 to 40% too narrow, by our tests, and can be under half the real one."], "on_the_method": {"known_error": "These bands' gap is far from HSE06's, which our tests don't cover, and a light band's mass can then be off by a factor of two or more."}}, "run_times": {"this_property": ["r²SCAN+rVV10 single point with band energies, 6 runs (20 atoms, 40 k-points): from 10 s (bands at 5 k-points) to 45 s (bands at 258 k-points) on 16 vCPUs (AMD EPYC), summing to 3.1 min.", "BoltzTraP2, band interpolation and Boltzmann transport (20 atoms, 6 bands, 481 irreducible k-points): 16 s on 4 vCPUs (AMD EPYC).", "Together these used 51 vCPU-minutes."]}}